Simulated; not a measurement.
{"fragment": "chd", "formula": "C6H8", "covered_by": "(MeCp)*, 3 in the cell, or 1.9 a nm²", "abbreviations": {"MeCp": "methylcyclopentadienyl, C6H7", "chd": "1,3-cyclohexadiene, C6H8"}, "face": "Rh(111)", "about": "Part of a network of reactions for the thermal atomic layer deposition of Rh on itself. The slab was cut from the crystal at rev-vdW-DF2's lattice (a = 3.811 Å), and is 6.6 Å thick, with its lowest 50% of atoms held. In rev-vdW-DF2's tests of this slab with Cl, CO and an adatom, a finer k-mesh than the energies' moved an energy of adsorption by up to 0.01 eV (0.6%), a wider cell (where the site was the same) by 0.04 eV (2.1%), and more held layers by 0.06 eV (3.0%), where the percentages are of those energies' mean size. The clean slab has no moment in rev-vdW-DF2, but r²SCAN+rVV10 has a magnetic state that is 3 meV an atom lower, which isn't used.", "method": "Plane-wave PAW DFT in our DFT code. rev-vdW-DF2 made the structures and vibrations, from starts that learned potentials proposed, and r²SCAN+rVV10, optB88-vdW and RPBE are single points on those structures. optB88-vdW is close kin to rev-vdW-DF2, so their agreement shows little. RPBE has no dispersion, so it binds large fragments too weakly, to the slab and to each other. A star marks what is adsorbed. Energies are electronic, with no zero-point energy unless they say so. PET-MAD ran with D3 dispersion. The slab is Rh100, with its lowest 50 atoms held, in a cell of 1.57 nm² by 25 Å, with a dipole correction. Its k-mesh is 2×2 shifted for structures and 3×3 for energies, which are extrapolated from a Gaussian smearing of 0.2 eV. Each energy had a search for lower electronic states. rev-vdW-DF2's also tested for a magnet, and the other methods have spin only where it found one. In a bond or a structure the slab's atoms are marked (s) and the layer's (l), and z is from the slab's highest atom under the layer alone. Atoms count as bonded within 1.22 times the sum of their covalent radii plus 0.1 Å, and hollows of different stacking aren't told apart. Wavenumbers are with the slab held still, so by the reduced mass the stretch of a bond to one of its atoms is too low, by up to about half where that atom is much the lighter. The layer is held still too, so the stretch of a heavy atom's bond to one of its light atoms can be several times too low. The layer's copies are spectators, and whatever the equation names is added to them. Every structure has that same count, which stay whole on the slab but are arranged anew, and its energy is taken against the layer alone, as its own search arranged it, which needn't be the lowest way. What is added can squeeze the spectators into the rest of a small cell, which can cost more than on a wide face at this coverage. Only a metal atom that is added, bare or in a complex, may bond to spectators, and not if one of its ligands is their like. Any other bond to one counts as another species, and so as another step. Whether such a layer would form, or last at a process's temperature, isn't tested here.", "the_layer_alone_in_rev-vdW-DF2": {"copies_by_their_bonds": {"C to 1 Rh (×5)": 3}}, "known_errors": ["Against 9 binding energies of H, O and small molecules on Ru, Rh and Ir, derived from measurements, the mean absolute error was 0.33 eV (29% of the mean size) in rev-vdW-DF2, 0.49 (43%) in r²SCAN+rVV10, 0.33 (29%) in optB88-vdW and 0.29 (25%) in RPBE. In rev-vdW-DF2, all of them were too strong. RPBE's error is mostly that of NH₃ and two alkanes, which it binds too weakly or not at all. In rev-vdW-DF2, 7 differences between them of over 0.2 eV (0.61 on average) were 25% off, and 100% had the right sign. So rev-vdW-DF2 missed our pass mark (0.2 eV and 25%, with differences under 50% off and 85% right in sign). Trends between faces are barely tested. No measured case had a halogen, a precursor or a large ligand, or was on Mo or a compound.", "That check is of clean faces. Among spectators only two values were checked, water's binding among O on Ru and CO's barrier to burning among O on Rh (with 0.44 of a layer, against the measured 0.5), and the mean absolute error was 0.18 eV (20% of the mean size) in rev-vdW-DF2, 0.33 (37%) in r²SCAN+rVV10, 0.18 (21%) in optB88-vdW and 0.27 (30%) in RPBE. These are too few for a pass.", "A lower arrangement may exist. A fragment that is no step's reactant has seldom had such a start.", "Of 161 random states and tops on covered faces, a search twice as long from another seed found one lower by over 0.1 eV for 29 (18%), by 1.12 eV at most, and only a higher one for 25. It found one for 1 of the 2 that had none.", "In 14 random cases with no spin in the narrower cells, VASP's r²SCAN+rVV10 gave the saddles' heights over their two ends within 0.008 eV of this program's on average (1.0% of their mean size), and 0.04 eV at worst."], "search": "The learned potential PET-MAD relaxed 73 starts, and then 48 changes to the lowest. Some were set aside, as it broke up (3 starts). Another learned potential relaxed the lowest again. DFT relaxed 4 of the proposed structures.", "reaction": "chd(g) → chd*", "its_energy_eV": {"covered": {"rev-vdW-DF2": -2.15, "r²SCAN+rVV10": -2.53, "optB88-vdW": -2.12, "RPBE": -0.06, "range": "2.47 eV, 144% of their mean size (0.41 eV without RPBE)", "signs": "agree"}, "clean": {"rev-vdW-DF2": -2.4, "r²SCAN+rVV10": -2.81, "optB88-vdW": -2.3, "RPBE": -0.7}}, "rise_from_the_clean_face_eV": {"rev-vdW-DF2": 0.25, "r²SCAN+rVV10": 0.28, "optB88-vdW": 0.19, "RPBE": 0.64, "range": "0.45 eV, 132% of their mean size (0.09 eV without RPBE)", "signs": "agree"}, "in_rev-vdW-DF2": {"bonded": "C to 1 Rh (×4)", "bonded_on_the_clean_face": "C to 1 Rh (×4)", "bonds_to_the_slab_Å": {"C1–Rh(s)": [2.24], "C3–Rh(s)": [2.13], "C5–Rh(s)": [2.12], "C13–Rh(s)": [2.15]}, "own_bonds_Å": {"C1–C3": 1.46, "C3–C5": 1.49, "C5–C7": 1.53, "C7–C10": 1.53, "C1–C13": 1.43, "C10–C13": 1.51}, "bader_charge_e": -0.25, "bader_charges_e": {"C1": -0.09, "C3": -0.08, "C5": -0.08, "C7": 0.05, "C10": 0.04, "C13": -0.08}, "work_function_eV": {"the_layer_alone": 3.85, "with_it": 3.7}, "wavenumbers_cm-1": "101 111 137 208 241 323 383 422 509 522 555 713 755 782 813 850 879 893 911 972 997 1046 1063 1119 1131 1184 1232 1277 1300 1321 1350 1379 1407 1415 2596 2848 2902 2904 2938 2971 2978 3021", "to_the_nearest_spectators_Å": ["H12–H(l) 2.16", "H14–H(l) 2.24", "H12–H(l) 2.53"], "structure_Å": "C1 0.00 0.00 1.96; H2 0.18 1.07 2.15; C3 1.17 -0.86 1.88; H4 2.09 -0.50 2.37; C5 0.88 -2.32 1.94; H6 1.79 -2.91 2.17; C7 -0.25 -2.68 2.90; H8 -0.43 -3.77 2.88; H9 0.09 -2.43 3.92; C10 -1.55 -1.92 2.62; H11 -2.17 -1.88 3.54; H12 -2.18 -2.50 1.89; C13 -1.32 -0.52 2.11; H14 -2.10 0.21 2.38; Rh(s) -0.98 -0.38 -0.01; Rh(s) 1.73 -0.42 -0.13; Rh(s) 0.42 -2.75 -0.08; H(l) -2.51 -4.55 2.46; H(l) -3.70 1.77 2.44; H(l) -4.62 -2.89 2.46"}, "notes": ["Some of the clean face's values are from a cell of another width."], "run_times": ["a search for a fragment's layers with the learned potential PET-MAD (191 atoms): 3,828 s on 16 vCPUs (AMD EPYC).", "anneals by molecular dynamics, and relaxations with a learned potential, and not DFT (139 atoms): 109 s on one shared H100.", "relaxations with a learned potential, and not DFT, 2 runs (139 to 153 atoms): 2 s each on one shared H100.", "rev-vdW-DF2 relaxation of a slab in our DFT code, 8 runs (139 to 153 atoms): 185 to 433 s each on 16 vCPUs (AMD EPYC, Intel Xeon).", "a run of our DFT code that needed more memory (139 atoms): 1,418 s on 16 vCPUs (AMD EPYC).", "rev-vdW-DF2 single point on a slab in our DFT code, with a search for lower electronic states (139 atoms): 635 s on 32 vCPUs (AMD EPYC).", "a search for a fragment's poses with the learned potential PET-MAD (114 atoms): 579 s on 16 vCPUs (AMD EPYC).", "a search for a fragment's poses among spectators with the learned potential PET-MAD (153 atoms): 707 s on 16 vCPUs (Intel Xeon).", "rev-vdW-DF2 single point on a slab in our DFT code, with a search for lower electronic states, 3 runs (139 to 153 atoms): 92 to 1,706 s each on 16 vCPUs (AMD EPYC, Intel Xeon).", "r²SCAN+rVV10 single point on a slab in our DFT code, with a search for lower electronic states, 2 runs (139 to 153 atoms): 821 to 1,041 s each on 16 vCPUs (Intel Xeon).", "optB88-vdW single point on a slab in our DFT code, with a search for lower electronic states, 2 runs (139 to 153 atoms): 305 to 456 s each on 16 vCPUs (Intel Xeon).", "RPBE single point on a slab in our DFT code, with a search for lower electronic states, 2 runs (139 to 153 atoms): 117 to 227 s each on 16 vCPUs (AMD EPYC, Intel Xeon).", "rev-vdW-DF2 force constants of an adsorbate by finite differences in our DFT code, 3 runs (153 atoms): 1,042 to 2,256 s each on 16 vCPUs (AMD EPYC, Intel Xeon)."]}